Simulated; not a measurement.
{"formula": "Rb2ScInO4", "space_group": "P-3m1", "property": "band gap", "method": {"name": "HSE06, without phonons or spin–orbit coupling, but for the values that name the coupling", "program": "dft", "known_error": "In our tests on crystals other than halides to which it gave 4 to 6 eV, HSE06 missed 14 measured band gaps by 0.4 eV on average, nearly always too narrow, and 28 edges of absorption by as much, either way."}, "values": {"band_gap_eV": 4.21, "gap_type": "direct", "valence_top_at": "Γ", "conduction_bottom_at": "Γ", "least_direct_gap_eV": 4.21, "band_gap_with_spin_orbit_eV": 4.2}, "structure": {"cell": {"a": 3.295, "c": 12.802}, "sites": [["Rb", "2d", "1/3", "2/3", 0.2485], ["Sc", "1a", 0, 0, 0], ["In", "1b", 0, 0, 0.5], ["O", "2d", "1/3", "2/3", 0.5889], ["O", "2d", "1/3", "2/3", 0.9171]], "relaxed_in": "r²SCAN", "starting_structure": "a calculated one from the Open Quantum Materials Database"}, "ground_state": {"method": "r²SCAN", "program": "dft", "energy_above_hull_meV_per_atom": 4, "band_gap_eV": 3.31, "magnetic_order": "none"}, "notes_on_the_results": {"notes": ["The valence bands are as high at A, to within 0.01 eV.", "The gap with spin–orbit coupling is HSE06's, less the 0.01 eV that the coupling takes from the gap in r²SCAN on this structure."]}, "run_times": {"this_property": ["HSE06 single point with band energies (8 atoms, 72 k-points, bands at 2 k-points): 13 s on 16 vCPUs (AMD EPYC).", "r²SCAN+SOC single point with band energies (8 atoms, 98 k-points, with a search for the band edges over many further k-points): 3 s on 16 vCPUs (AMD EPYC).", "Together these used 4.3 vCPU-minutes.", "Of these, the runs added for a study of the band edges with spin–orbit coupling (methods run: r²SCAN+SOC) used 48 vCPU-seconds.", "A calculation may also rest on runs that weren't added for it."]}}